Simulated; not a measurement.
{"formula": "Sr4Ni3O9", "space_group": "P321", "property": "band gap and magnetic moments under pressure", "method": {"name": "r²SCAN+U (U = 2.4 eV on Ni), from cells of slightly less and more volume with the shape and atoms relaxed, at 0 K", "program": "dft", "known_error": "In our tests of r²SCAN on nine mostly stiff crystals without moments, the gap's dE/d ln V was on average 1.0 eV from the measured one and its dE/dP 7 meV per GPa, though a soft crystal's error per GPa can be many times that, and those tests say nothing of a magnet's slopes."}, "notes": ["The remaining notes are on the crystal's structure and ground state.", "In our tests on oxides of divalent Mn or Ni, the gap in r²SCAN with a U was mostly too narrow, by up to 1.8 eV.", "r²SCAN+U can choose the wrong magnetic order, or give one to a crystal that really has none."], "caution": "Some of these results are doubtful; see the notes after them.", "values": {"gap_slope_with_pressure_meV_per_GPa": -5.0, "gap_slope_with_log_volume_eV": 0.61, "least_direct_gap_slope_with_log_volume_eV": 0.65, "log_moment_slope_with_log_volume": 0.1, "hydrostatic_bulk_modulus_GPa": 123}, "structure": {"cell": {"a": 9.453, "c": 7.77}, "sites": [["Sr", "3e", 0.3601, 0, 0], ["Sr", "3f", 0.3323, 0, 0.5], ["Sr", "6g", 0.0245, 0.6923, 0.2497], ["Ni", "1a", 0, 0, 0], ["Ni", "2c", 0, 0, 0.3407], ["Ni", "2d", "1/3", "2/3", 0.0966], ["Ni", "2d", "1/3", "2/3", 0.417], ["Ni", "2d", "1/3", "2/3", 0.7469], ["O", "3f", 0.8499, 0, 0.5], ["O", "6g", 0.0135, 0.1651, 0.8006], ["O", "6g", 0.1732, 0.5197, 0.2572], ["O", "6g", 0.1816, 0.6729, 0.5591], ["O", "6g", 0.1835, 0.6834, 0.9581]], "relaxed_in": "r²SCAN+U (U = 2.4 eV on Ni)", "starting_structure": "a calculated one from the Materials Project"}, "ground_state": {"method": "r²SCAN+U", "program": "dft", "energy_above_hull_meV_per_atom": 0, "band_gap_eV": 1.64, "magnetic_order": "ferrimagnetic", "kind_of_order_is_decided_in_this_method": false}, "notes_on_the_results": {"notes": ["With 2% less and more volume (steps of 0.02 in ln V), and the shape and atoms relaxed, in the same magnetic order, the pressure changes by +2.57 and −2.35 GPa, which is a bulk modulus of 123 GPa. Each 1% of volume changes a by 0.37% and c by 0.26%.", "The r²SCAN+U gap changes by −13 meV when squeezed and by +11 meV when stretched, so dE/d ln V is 0.61 eV and dE/dP is −5.0 meV per GPa.", "The least direct gap changes by −14 meV when squeezed and by +12 meV when stretched, so its dE/d ln V is 0.65 eV and its dE/dP is −5.3 meV per GPa.", "The integral of the spin density's size, which is 0.13 μB per atom, changes by −0.18% when squeezed and by +0.20% when stretched, so d ln m/d ln V is 0.10. The net moment doesn't change.", "Its elastic constants didn't settle whether the structure is mechanically stable, and these results are for it with its symmetry kept.", "A slope of under 1 eV in the volume is within the method's error, so even its sign is unsure.", "The remaining notes are on the crystal's structure and ground state.", "The magnetic order is undecided, since the lowest states are too close to rank with confidence."]}, "run_times": {"this_property": ["r²SCAN+U relaxation in a fixed cell, 5 runs (48 atoms, 80 k-points, spin-polarised): from 2.0 min (2 steps) to 4.7 min (6 steps) on 16 vCPUs (AMD EPYC), summing to 18 min.", "r²SCAN+U single point with band energies, 3 runs (48 atoms, 80 k-points, bands at 30 k-points, spin-polarised): 1.7 to 2.2 min each on 16 vCPUs (AMD EPYC), summing to 6.0 min.", "Together these used 6.4 vCPU-hours."]}}